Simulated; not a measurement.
{"formula": "CdZn3O4", "space_group": "Pmn2_1", "property": "point defect", "of": {"defect": "Al on Zn's site", "site": ["Zn", "2a", 0, 0.8226, 0.4986]}, "method": {"name": "DD-RSH-CAM supercell at one k-point, with the atoms held where r²SCAN left them after a search in PBEsol, and corrected for its size", "program": "VASP 6.6.1, with our DFT code for the band gap and the permittivities, and pydefect 0.10.1 for the correction", "known_error": "Seventeen donors' levels were 0.19 eV from measured ones on average, but the six deeper than 0.1 eV were 0.4 off and the worst 1.7."}, "notes": ["Charges from +1 to −1 were calculated, in a supercell of 64 atoms whose images lie 10.3 Å apart. There, at one mean-value k-point, away from Γ, VASP relaxed eleven defect structures with PBEsol, and then, with r²SCAN, the best at each charge that the defect held. A relaxation stops, often at its first step in the second functional, once it is predicted to gain under 4 meV more in the first or 8 meV in the second, and that gain is counted. One that runs out of steps may have up to 50 meV left. The size correction (after Kumagai and Oba) uses a static permittivity of 9.7 to 10.6 by axis. Of two sites it is on the one that is lowest at a charge of +1, by 0.07 eV in PBEsol. Its other charges were started only there, and on another site its levels may differ.", "Only the nearest neighbours are listed, so longer bonds may be left out.", "The remaining notes are on the crystal's structure and ground state.", "The gap of an oxide of Zn, Cd, In or tetravalent Sn in r²SCAN is often half the real one."], "caution": "Some of these results are doubtful; see the notes after them.", "values": {"host_band_gap_eV": 3.11, "stable_charges": [1, 0], "further_charges_may_be_stable": true, "transition_levels": [{"charges": "+1/0", "above_valence_band_eV": 3.09, "below_conduction_band_eV": 0.02, "kind": "shallow donor"}]}, "structure": {"cell": {"a": 6.657, "b": 5.757, "c": 5.338}, "sites": [["Cd", "2a", 0, 0.1637, 0], ["Zn", "2a", 0, 0.8226, 0.4986], ["Zn", "4b", 0.2486, 0.3361, 0.5005], ["O", "2a", 0, 0.1585, 0.583], ["O", "2a", 0, 0.8025, 0.129], ["O", "4b", 0.2325, 0.6545, 0.6319]], "relaxed_in": "r²SCAN", "starting_structure": "a calculated one from the Alexandria database"}, "ground_state": {"method": "r²SCAN", "program": "our DFT code", "energy_above_hull_meV_per_atom": 25, "magnetic_order": "none"}, "notes_on_the_results": {"notes": ["VASP then ran DD-RSH-CAM on two of the defect's structures and on the perfect cell, with the atoms held. Those are the states that were stable in r²SCAN or might become so, and the hybrid hasn't tested any other charge. The valence-band top is the perfect cell's highest level, moved by r²SCAN's step from its k-point to the true top, and the gap of 3.1 eV is DD-RSH-CAM's by our DFT code. DD-RSH-CAM's share of exact exchange falls from 100% at short range to 20% at long range, which is the inverse of the crystal's electronic permittivity, and is half way between at 0.4 Å.", "As the Fermi level rises through the gap, the defect's charge goes from +1 to 0. (+1/0) is shallow: no deeper state of its electron was found, and a hydrogen-like model with a calculated band mass of 0.17 free-electron masses binds it by roughly 0.023 eV. No negative state was found to be stable in the gap.", "Counting from the valence-band top, the study from r²SCAN's energies, in HSE06's gap of 2.0 eV, has (+1/0) shallow, about 0.023 eV from the conduction-band bottom by a hydrogen-like model.", "At a charge of +1, it has 4 O at 1.79 Å, where Zn had 4 O at 1.96 to 1.99 Å.", "In DD-RSH-CAM some of the charge is in a band at a charge of 0, so that state is left out.", "At a charge of −1 the extra electrons spread widely from each of the search's usual starting structures that settled in PBEsol, whose conduction band lies too low. So four distorted starting structures were relaxed again at a k-point where that band lies 1.00 eV higher. None gave a settled structure with those electrons localised in the gap. A DX centre isn't ruled out.", "These further numbers aren't settled. A state at a charge of 0 isn't counted, since some of the charge is in a band. If it is counted, then by DD-RSH-CAM's own states, at +1 and 0, (+1/0) lies 0.32 eV inside the conduction band. The energy of so spread an electron depends on the cell. At its one k-point, the perfect crystal's lowest empty level lies 0.92 eV above the conduction-band bottom, and the electron gains up to 0.39 eV by exchange with itself.", "A shallow level's depth isn't the hybrid's own, since the model takes its mass and permittivity from the study in r²SCAN. In our tests on nine oxides of Zn, Cd or main-group metals, DD-RSH-CAM's gap was always wider than the measured one, by 0.7 eV on average. So this gap may be too wide, and levels may lie nearer one edge or both than is given.", "The remaining notes are on the crystal's structure and ground state.", "Learned potentials relaxed some other structures of this formula and put them higher, and DFT didn't calculate them, so one may still be lower."]}, "run_times": {"this_property": ["Our DFT code, r²SCAN DFPT permittivity and Born charges with their ground state (16 atoms, 200 k-points, 990-point k-mesh for the density and further k-points of its own for the field's response): 5.7 min on 16 vCPUs (AMD EPYC).", "Our DFT code, RPA@r²SCAN dielectric matrix at one q-point with its ground state (16 atoms, 2 k-points, 854 empty bands, 150 eV screening cutoff): 17 s on 16 vCPUs (Intel Xeon).", "Our DFT code, DD-RSH-CAM single point (16 atoms, 90 k-points): 2.2 min on 16 vCPUs (Intel Xeon).", "Our DFT code, r²SCAN single point (16 atoms, 48 k-points): 13 s on 4 vCPUs (Intel Xeon).", "Our DFT code, HSE06 single point (16 atoms, 90 k-points): 2.0 min on 16 vCPUs (Intel Xeon).", "Our DFT code, r²SCAN single point with band energies (16 atoms, 108 k-points, bands at 4 k-points): 26 s on 4 vCPUs (Intel Xeon).", "Our DFT code, r²SCAN DFPT Γ-point phonons, permittivity and Born charges with their ground state (16 atoms, 200 k-points, 990-point k-mesh for the density and further k-points of its own for the field's response): 4.9 min on 16 vCPUs (AMD EPYC).", "pydefect, finite-size charge corrections, 11 runs: 2 to 3 s each on 4 vCPUs (AMD EPYC), summing to 24 s.", "Its runs, timed or not, include those on the perfect crystal, and the semilocal search for the defect's structures."]}}